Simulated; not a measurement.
{"material": "amorphous Ta₇₃Hf₁₉La₈ oxide", "nominal_atomic_percent": {"Hf": 5.71, "La": 2.41, "O": 69.92, "Ta": 21.95}, "how_its_cells_were_made": "The learned potential PET-MAD-S 1.6 cooled 6 melts of about 99 atoms (starting temperature 4100 to 4400 K) at 90 to 97 K/ps, with its pressure corrected to DFT's, to 45% of their starting temperature, and then to 300 K in a few ps. VASP, in r²SCAN+rVV10 without spin, then relaxed each glass's atoms and volume at 0 K. Springs kept the hot anions from pairing. So fast a quench leaves more disorder than a real glass has, and the composition may really crystallise or unmix.", "cell": "Number 5 of 6. One cell's values scatter about the glass's.", "atoms_in_the_cell": {"Hf": 5, "La": 3, "O": 67, "Ta": 21}, "structure": {"method": "A learned potential's quench, last relaxed in r²SCAN+rVV10 by our DFT code.", "cubic_cell_side_angstrom": 10.93, "positions_angstrom": {"Hf": [[8.68, 10.7, 5.18], [9.11, 0.34, 10.19], [9.98, 5.09, 2.85], [2.12, 8.11, 9.48], [4.78, 3.37, 3.43]], "La": [[5.79, 6.31, 0.48], [2.07, 0.29, 4.1], [4.52, 9.05, 6.43]], "O": [[8.41, 2.25, 0.35], [8.01, 1.54, 5.87], [8.59, 6.9, 7.66], [9.6, 9.82, 6.66], [10.02, 7.07, 2.29], [6.74, 4.44, 5.51], [3.68, 3.92, 7.71], [1.72, 6.09, 9.8], [5.83, 9.96, 8.1], [8.07, 5.12, 2.04], [3.76, 9.58, 4.23], [9.41, 4.79, 6.23], [7.61, 8.75, 2.15], [9.24, 3.0, 2.55], [9.85, 1.97, 9.18], [0.86, 8.74, 5.3], [2.36, 8.92, 7.58], [2.79, 1.75, 8.5], [0.24, 4.72, 1.29], [3.69, 6.56, 6.24], [5.4, 10.1, 2.1], [3.36, 4.72, 4.0], [10.41, 0.64, 4.33], [7.65, 1.31, 8.97], [4.27, 4.98, 9.91], [7.39, 7.42, 10.19], [2.78, 7.38, 3.48], [4.9, 2.76, 5.41], [0.76, 8.49, 0.19], [6.49, 7.3, 5.63], [4.65, 0.05, 10.5], [8.09, 0.5, 3.2], [9.36, 10.82, 1.24], [5.52, 1.56, 7.39], [0.74, 1.04, 1.95], [1.43, 5.27, 6.31], [3.29, 2.25, 0.47], [10.05, 6.57, 10.47], [5.46, 4.24, 1.73], [2.13, 2.48, 5.49], [3.43, 0.28, 6.18], [6.13, 1.46, 1.43], [0.33, 0.43, 10.34], [2.48, 9.97, 10.18], [5.21, 2.39, 9.63], [9.26, 8.9, 4.14], [0.03, 3.71, 4.13], [0.19, 8.01, 8.44], [6.96, 9.63, 4.88], [6.74, 2.93, 3.44], [0.26, 2.68, 7.26], [7.43, 3.63, 7.83], [9.21, 9.5, 9.39], [4.0, 7.4, 8.88], [6.08, 5.86, 7.69], [3.84, 1.7, 3.02], [0.56, 6.26, 4.12], [7.17, 10.57, 10.73], [2.98, 10.36, 1.79], [0.8, 9.44, 2.61], [3.88, 7.78, 0.92], [7.14, 4.27, 10.66], [8.46, 6.44, 4.49], [0.8, 0.14, 7.65], [5.65, 7.52, 3.06], [1.38, 3.37, 9.8], [9.73, 4.39, 9.34]], "Ta": [[1.28, 10.17, 0.66], [6.68, 2.69, 6.35], [4.32, 0.84, 1.27], [7.24, 10.52, 1.71], [7.34, 3.41, 1.68], [10.89, 8.09, 3.54], [0.48, 9.28, 7.09], [7.37, 8.0, 4.0], [0.13, 4.0, 5.94], [9.93, 1.24, 2.6], [7.68, 5.9, 6.27], [2.46, 6.08, 4.8], [0.3, 5.06, 10.39], [4.11, 8.57, 2.6], [3.5, 2.06, 6.63], [8.99, 7.64, 9.35], [8.25, 3.25, 9.52], [4.32, 5.78, 7.99], [0.77, 1.67, 8.79], [5.93, 0.49, 9.18], [3.58, 3.2, 9.75]]}}, "density": {"method": "The volume that VASP's r²SCAN+rVV10 gave after the learned potential's quench.", "known_error": "It was 4% from the measured density (root mean square) in 45 oxide glasses and dense films.", "g_per_cm3": 7.86}, "thermal_conductivity": {"method": "Calculated by the harmonic theory of Allen and Feldman, in r²SCAN+rVV10 without spin, by our plane-wave PAW DFT code. That relaxed the cell's atoms again at its volume, to 0.003 eV/Å, and found its force constants by perturbation theory, at 500 eV and Γ. They were interpolated to 4×4×4 wavevectors, with the long-ranged forces of the Born charges. A mode's diffusivity sums its couplings to the others by the heat flux, and we gave that sum's delta function a Gaussian's standard deviation of 1.1 meV, which is four spacings of the lower half of the modes. The modes have Bose–Einstein statistics, and the structure is frozen at every temperature. Anharmonicity, the long free paths of sound waves, any electrons' heat and a film's interfaces are left out.", "known_error": "It usually reads low, and it failed its check on films. For about 55 bulk oxide glasses at room temperature, it gave a median 0.8 of the measured value, and 0.65 to 1.1 for eight in ten. About a quarter of those were measured as diffusivities, which we multiplied by our own heat capacities. For 19 oxide and nitride films the median was 0.8 too, but that range was 0.5 to 1.6, and it predicted the changes between one laboratory's films no better than assuming none. In–Zn and In–Ga–Zn oxides read 0.45 to 0.75, and no oxide of Hf or Zr could be checked. Other temperatures are nearly unchecked, and the cold values can be much lower still, as Si₃N₄'s was at 100 K.", "at_300_k_w_per_m_k": 0.653, "along_x_y_and_z_at_300_k_w_per_m_k": [0.65, 0.666, 0.644], "by_temperature_w_per_m_k": {"100 K": 0.353, "150 K": 0.466, "200 K": 0.548, "250 K": 0.608, "300 K": 0.653, "400 K": 0.712, "500 K": 0.746, "600 K": 0.767}}, "dielectric_response": {"method": "Perturbation theory in r²SCAN+rVV10 by our DFT code, on a shifted 2×2×2 mesh, with the ions' part from the harmonic modes at Γ. One soft mode can dominate that part in a cell.", "known_error": "These weren't themselves checked against measurements. In 356 oxide cells both constants were a median 2% above those of a method in VASP, whose static constant erred by about 25% against measured oxides. That one was 1.6 to 1.8 times too high for five of nine films with much La or Zr, and only 0.4 to 0.6 of the four highest measured constants, those of Nb₂O₅, SrTa₂O₆, LaLuO₃ and a bismuth borate.", "electronic_dielectric_constant": 4.26, "static_dielectric_constant": 17.7, "mean_born_charges_e": {"Hf": 5.16, "La": 4.54, "O": -2.41, "Ta": 5.83}}, "run_times": ["r²SCAN+rVV10 relaxation, perturbation theory with a field and Allen–Feldman sums in our DFT code (96 atoms): 568 s on 16 vCPUs (AMD EPYC)."]}